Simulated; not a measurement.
{"formula": "SnSeS", "space_group": "P3m1", "property": "Bader charges", "method": {"name": "r²SCAN+rVV10, with Bader's analysis of the density", "program": "our DFT code", "known_error": "In our tests on over 100 crystals, our DFT code's and VASP's mean charges of an element differed by 0.01 e in the median, and by about 0.3 e at most, in perchlorates, where our DFT code's match a calculation with all the electrons."}, "notes": ["A Bader charge is not an oxidation state: in a salt it's usually smaller, and in an alloy it also counts how the atoms share the space.", "Our own script averages the atoms' charges, and gives any maximum of the density on a bond between two like atoms of a non-metal or metalloid to those atoms.", "The values leave out spin–orbit coupling.", "The remaining notes are on the crystal's structure and ground state.", "The gap in r²SCAN+rVV10 is typically 20 to 30% too narrow, by our tests.", "With spin–orbit coupling a gap in r²SCAN+rVV10 is usually too narrow, so it needn't be nearer the real one than the gap without."], "structure": {"cell": {"a": 3.744, "c": 6.097}, "sites": [["Sn", "1a", 0, 0, 0], ["Se", "1b", "1/3", "2/3", 0.2611], ["S", "1c", "2/3", "1/3", 0.7624]], "relaxed_in": "r²SCAN+rVV10", "starting_structure": "a calculated one from the Materials Project"}, "values": {"mean_charges_e": {"Sn": 1.53, "Se": -0.68, "S": -0.84}, "mean_basin_volumes_Å3": {"Sn": 15.6, "Se": 30.3, "S": 28.1}}, "ground_state": {"method": "r²SCAN+rVV10", "program": "our DFT code", "energy_above_hull_meV_per_atom": 14, "magnetic_order": "none"}, "notes_on_the_results": {"notes": ["The remaining notes are on the crystal's structure and ground state.", "Another structure of this formula, one from OQMD in space group Pmn2_1, lies 9 meV per atom below the crystal."]}, "run_times": {"this_property": ["Our DFT code, r²SCAN+rVV10 single point with Bader charges (3 atoms, 600 k-points): 8 s on 4 vCPUs (AMD EPYC)."]}}